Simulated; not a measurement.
{"material": "amorphous Sc₀.₈Ta₀.₂O₁.₂₄N₀.₃₁ on Si₃Ge", "family": "amorphous insulators on silicon, germanium and other cubic channels", "design": {"channel": "Si3Ge", "host": "Sc", "guest": "Ta", "share": 0.2, "nitrogen": 0.2}, "what": "one periodic stack of amorphous Sc₀.₈Ta₀.₂O₁.₂₄N₀.₃₁ and Si₃Ge(001), with two interfaces", "formula": "Sc40Ta10Ge24N18O74Si64", "method": "A stack is periodic, with two abrupt interfaces on Si₃Ge(001), and has no native oxide, interlayer, hydrogen or fixed charge. The insulator has just enough extra anions to take the electrons of the faces' cut bonds. The channel is an unstrained, ordered cell of eight atoms, and not a random alloy. The insulator was melted and quenched between the faces by the learned potential PET-MAD, with every mass set to 25 u, under restraints that keep the channel whole, its back bonds free of anions, the anions apart and the film unpolarised. Then r²SCAN relaxed it for up to about eight steps at one k-point, with the channel's inner planes held, and lined up the two sides by the potentials at their atoms. The insulator's edges are medians over 6 cells of the glass alone, which PET-MAD quenched and r²SCAN relaxed. They are from PBE0 with 1/ε∞ of exact exchange, in one snapshot of PET-MAD's zero-point and 300 K vibrations. The channel's edges are HSE06's at r²SCAN's lattice, with the valence edge raised as spin–orbit coupling raises r²SCAN's. The code is our DFT code, but for the channel's lattice and spin–orbit shift and the glass's ε∞, which are VASP's.", "check_against_measurements": {"summary": "This method failed its check, against internal photoemission from one group on 12 channels and photoemission from seven groups on silicon. Between channels, a change in the insulator's conduction edge over the channel's valence edge was 0.68 eV off (root mean square), where 0.5 was allowed and predicting no change gives 0.70. A change of insulator was 0.69 eV off for electrons, against 0.64, and 0.87 for holes, against 0.92. Without silica, both were about twice as far off as predicting no change. Against internal photoemission, the conduction edges of insulators other than silica lay 0.5 eV too low on silicon, on average, and 0.5 eV too high on germanium. Barriers for holes were 0.7 eV too high on average, and Al₂O₃'s and HfO₂'s on silicon 0.9 to 2.3 eV too high. Nine of the alloy channels weren't compared, SiGe among them. The channel's gap, which the barrier for electrons subtracts, is unchecked, as are the density, the permittivity and the bonds.", "properties": {}}, "caveats": ["The potential feels no long-range field, and it sets where the ions near the interface end up, and so the interface's dipole. Melting eight pairs again in r²SCAN moved their mean barriers by up to 0.7 eV, and the standard errors leave that out.", "A stack has a gap if r²SCAN gives it over 0.3 eV at its one k-point. The others are averaged in, and the mean is unsound if they are the majority.", "By our own rule, a cell is partly crystallised if its cations' strongest Bragg peak is over half a perfect crystal's. Glassy ones have 0.15 to 0.4 of it, and some lie between.", "The hybrid's gaps of these glasses can miss those of real films by about 2 eV either way. Silica's is 9.9 eV against a measured 8.9 (Afanas'ev and Stesmans, 2000)."], "against_photoemission": "This very pair wasn't compared. In the check's Sc₂O₃ on Si, the insulator's conduction edge over the channel's valence edge is 0.33 eV below one group's measured value, and the barrier for holes is 0.51 eV above what follows from that group's gap of the insulator. Nitrogen moves the valence edge, and this design may miss by another amount.", "this_stack": {"electron_barrier_ev": 1.528, "hole_barrier_ev": 2.181, "r2scan_gap_at_one_k_point_ev": 0.404}, "mean_of_all_stacks": {"electron_barrier_ev": 1.305, "hole_barrier_ev": 2.404, "percent_with_a_gap": 70.0}, "partly_crystallised": false, "strongest_bragg_peak_of_the_cations": 0.282, "mean_atom_of_the_channel_faces": {"bonds_to_insulator_anions": 1.938, "bonds_to_insulator_cations": 0.062, "bonds_along_the_face": 0.125, "share_with_under_four_bonds": 0.0}, "largest_force_left_ev_angstrom": 0.103, "quench_ps": 14.1, "structure_from_learned_potential": {"lattice_angstrom": [[10.99, 0.0, 0.0], [0.0, 10.99, 0.0], [0.0, 0.0, 33.947]], "sites_fractional": [["Si", 0.9778, 0.9822, 0.4074], ["Si", 0.2645, 0.2793, 0.4084], ["Si", 0.9724, 0.4742, 0.4042], ["Si", 0.2755, 0.7514, 0.406], ["Si", 0.4593, 0.9781, 0.4091], ["Si", 0.7731, 0.2579, 0.4036], ["Si", 0.4861, 0.4742, 0.404], ["Si", 0.7717, 0.7836, 0.4048], ["Ge", 0.123, 0.3752, 0.3645], ["Si", 0.3661, 0.1269, 0.3685], ["Ge", 0.1225, 0.8642, 0.3696], ["Si", 0.389, 0.6261, 0.364], ["Ge", 0.6209, 0.3582, 0.3649], ["Si", 0.8831, 0.1235, 0.3639], ["Ge", 0.6172, 0.8835, 0.3677], ["Si", 0.8743, 0.6301, 0.3668], ["Si", 0.0022, 0.2486, 0.3232], ["Ge", 0.2433, 0.9991, 0.3262], ["Si", 0.9996, 0.7477, 0.3249], ["Ge", 0.253, 0.5041, 0.3241], ["Si", 0.4929, 0.2412, 0.3242], ["Ge", 0.7492, 0.0026, 0.3244], ["Si", 0.5057, 0.7528, 0.3238], ["Ge", 0.7462, 0.5001, 0.3254], ["Si", 0.1236, 0.1264, 0.2833], ["Si", 0.3764, 0.3736, 0.2833], ["Si", 0.1236, 0.6264, 0.2833], ["Si", 0.3764, 0.8736, 0.2833], ["Si", 0.6236, 0.1264, 0.2833], ["Si", 0.8764, 0.3736, 0.2833], ["Si", 0.6236, 0.6264, 0.2833], ["Si", 0.8764, 0.8736, 0.2833], ["Si", 0.9986, 0.0014, 0.2437], ["Si", 0.2514, 0.2486, 0.2437], ["Si", 0.9986, 0.5014, 0.2437], ["Si", 0.2514, 0.7486, 0.2437], ["Si", 0.4986, 0.0014, 0.2437], ["Si", 0.7514, 0.2486, 0.2437], ["Si", 0.4986, 0.5014, 0.2437], ["Si", 0.7514, 0.7486, 0.2437], ["Ge", 0.1236, 0.3736, 0.2032], ["Si", 0.3764, 0.1264, 0.2032], ["Ge", 0.1236, 0.8736, 0.2032], ["Si", 0.3764, 0.6264, 0.2032], ["Ge", 0.6236, 0.3736, 0.2032], ["Si", 0.8764, 0.1264, 0.2032], ["Ge", 0.6236, 0.8736, 0.2032], ["Si", 0.8764, 0.6264, 0.2032], ["Si", 0.9986, 0.2486, 0.1619], ["Ge", 0.2514, 0.0014, 0.1619], ["Si", 0.9986, 0.7486, 0.1619], ["Ge", 0.2514, 0.5014, 0.1619], ["Si", 0.4986, 0.2486, 0.1619], ["Ge", 0.7514, 0.0014, 0.1619], ["Si", 0.4986, 0.7486, 0.1619], ["Ge", 0.7514, 0.5014, 0.1619], ["Si", 0.1236, 0.1264, 0.1214], ["Si", 0.3764, 0.3736, 0.1214], ["Si", 0.1236, 0.6264, 0.1214], ["Si", 0.3764, 0.8736, 0.1214], ["Si", 0.6236, 0.1264, 0.1214], ["Si", 0.8764, 0.3736, 0.1214], ["Si", 0.6236, 0.6264, 0.1214], ["Si", 0.8764, 0.8736, 0.1214], ["Si", 0.0001, 0.9971, 0.0797], ["Si", 0.2524, 0.2494, 0.0789], ["Si", 0.9967, 0.5, 0.0798], ["Si", 0.2498, 0.7498, 0.0854], ["Si", 0.495, 0.0068, 0.0822], ["Si", 0.7496, 0.2529, 0.0792], ["Si", 0.4997, 0.4985, 0.0824], ["Si", 0.7561, 0.7495, 0.08], ["Ge", 0.1285, 0.3803, 0.0378], ["Si", 0.3783, 0.1246, 0.037], ["Ge", 0.1252, 0.8563, 0.0412], ["Si", 0.373, 0.6308, 0.0469], ["Ge", 0.6058, 0.3681, 0.0379], ["Si", 0.8812, 0.1279, 0.0389], ["Ge", 0.6234, 0.8826, 0.0437], ["Si", 0.8715, 0.6193, 0.0359], ["Si", 0.9947, 0.261, 0.9978], ["Ge", 0.2884, 0.9407, 0.9993], ["Si", 0.0414, 0.6966, 1.0], ["Ge", 0.2273, 0.5539, 0.0003], ["Si", 0.4918, 0.2171, 0.9819], ["Ge", 0.7194, 0.0323, 0.9977], ["Si", 0.4941, 0.7544, 0.0065], ["Ge", 0.6941, 0.5354, 0.9941], ["O", 0.6343, 0.3869, 0.6066], ["Sc", 0.9514, 0.4578, 0.5076], ["Sc", 0.542, 0.0399, 0.5049], ["N", 0.2512, 0.0165, 0.6099], ["N", 0.155, 0.1051, 0.5317], ["Sc", 0.3572, 0.2798, 0.9119], ["Sc", 0.3046, 0.336, 0.7429], ["Sc", 0.308, 0.9785, 0.7714], ["O", 0.487, 0.204, 0.8754], ["O", 0.7655, 0.403, 0.4938], ["N", 0.9737, 0.3823, 0.6497], ["O", 0.4223, 0.5372, 0.6335], ["N", 0.7588, 0.0352, 0.8494], ["Ta", 0.0916, 0.1672, 0.4838], ["O", 0.4032, 0.1373, 0.9514], ["Sc", 0.3607, 0.1897, 0.8218], ["O", 0.5616, 0.7548, 0.8166], ["Sc", 0.4201, 0.8101, 0.8508], ["Sc", 0.9117, 0.0668, 0.6589], ["O", 0.3077, 0.1664, 0.7658], ["O", 0.1567, 0.9813, 0.8046], ["N", 0.4741, 0.307, 0.7024], ["Sc", 0.4666, 0.6896, 0.5128], ["O", 0.8315, 0.5945, 0.8464], ["Sc", 0.5208, 0.4137, 0.5016], ["Sc", 0.7366, 0.8455, 0.4972], ["O", 0.0823, 0.2081, 0.9638], ["O", 0.423, 0.4842, 0.7567], ["O", 0.2358, 0.3488, 0.6795], ["Sc", 0.0719, 0.2512, 0.9073], ["O", 0.9575, 0.2606, 0.5004], ["N", 0.9091, 0.4777, 0.5719], ["Sc", 0.4848, 0.5371, 0.936], ["O", 0.6901, 0.4761, 0.9437], ["O", 0.0147, 0.4549, 0.8246], ["Sc", 0.6679, 0.6714, 0.8547], ["O", 0.2567, 0.8749, 0.8779], ["O", 0.3865, 0.8041, 0.7513], ["O", 0.2368, 0.6644, 0.4421], ["O", 0.7535, 0.1851, 0.6516], ["O", 0.7417, 0.7979, 0.8932], ["Sc", 0.399, 0.3581, 0.654], ["Sc", 0.543, 0.5338, 0.5889], ["Sc", 0.7945, 0.3151, 0.6146], ["O", 0.2537, 0.3554, 0.8136], ["O", 0.0203, 0.9199, 0.8879], ["O", 0.0054, 0.9173, 0.6726], ["O", 0.4681, 0.3473, 0.9585], ["O", 0.5233, 0.6794, 0.896], ["O", 0.4631, 0.1994, 0.6243], ["O", 0.0358, 0.1627, 0.8506], ["Sc", 0.4465, 0.6497, 0.7816], ["O", 0.7138, 0.7335, 0.4462], ["O", 0.0239, 0.4992, 0.4485], ["O", 0.2088, 0.9366, 0.9523], ["N", 0.4724, 0.8404, 0.6102], ["O", 0.5098, 0.9282, 0.8934], ["O", 0.4432, 0.3909, 0.5583], ["O", 0.265, 0.9864, 0.71], ["Sc", 0.835, 0.9537, 0.9007], ["O", 0.7472, 0.1988, 0.5679], ["Sc", 0.5581, 0.2428, 0.5736], ["O", 0.7297, 0.0252, 0.5111], ["N", 0.0946, 0.1391, 0.6512], ["Sc", 0.4079, 0.8481, 0.6963], ["O", 0.6174, 0.5064, 0.8225], ["O", 0.7356, 0.9377, 0.625], ["O", 0.8813, 0.1605, 0.9085], ["N", 0.6137, 0.5826, 0.5259], ["Sc", 0.2111, 0.4929, 0.4624], ["O", 0.6782, 0.6572, 0.6079], ["O", 0.2049, 0.3705, 0.8963], ["N", 0.2576, 0.7999, 0.6598], ["O", 0.7385, 0.9494, 0.9527], ["O", 0.1366, 0.4749, 0.5168], ["Ta", 0.8447, 0.1824, 0.8506], ["Sc", 0.5714, 0.3647, 0.7524], ["Sc", 0.074, 0.3029, 0.8016], ["Ta", 0.1208, 0.1223, 0.5872], ["O", 0.0325, 0.0451, 0.448], ["O", 0.9393, 0.1785, 0.7062], ["Sc", 0.8206, 0.251, 0.7443], ["Ta", 0.5665, 0.359, 0.8491], ["O", 0.5031, 0.0599, 0.5645], ["Ta", 0.1449, 0.0097, 0.8581], ["O", 0.484, 0.0092, 0.6689], ["O", 0.8623, 0.6261, 0.504], ["N", 0.4238, 0.8588, 0.9765], ["N", 0.8845, 0.2577, 0.7992], ["Sc", 0.3194, 0.6817, 0.6193], ["O", 0.6625, 0.1834, 0.7347], ["O", 0.5704, 0.2359, 0.5109], ["O", 0.3159, 0.56, 0.9558], ["O", 0.8755, 0.3333, 0.9829], ["O", 0.3674, 0.5205, 0.4966], ["O", 0.9527, 0.3965, 0.9066], ["O", 0.3675, 0.8629, 0.4201], ["Sc", 0.7631, 0.2242, 0.5011], ["O", 0.7966, 0.8243, 0.5515], ["O", 0.8686, 0.8876, 0.423], ["O", 0.1774, 0.5601, 0.6002], ["Sc", 0.3518, 0.9939, 0.9193], ["Ta", 0.0479, 0.4434, 0.6028], ["O", 0.383, 0.6457, 0.5625], ["Sc", 0.6039, 0.8122, 0.9314], ["O", 0.4339, 0.439, 0.8813], ["Sc", 0.8011, 0.332, 0.9294], ["O", 0.5553, 0.8497, 0.5053], ["O", 0.3603, 0.3981, 0.4186], ["Sc", 0.8126, 0.4417, 0.8117], ["N", 0.2489, 0.1246, 0.8835], ["Sc", 0.7188, 0.564, 0.4731], ["Sc", 0.2843, 0.4897, 0.5505], ["O", 0.7505, 0.4179, 0.7551], ["Sc", 0.2601, 0.4999, 0.8552], ["O", 0.9573, 0.0589, 0.5917], ["Sc", 0.5835, 0.167, 0.6839], ["O", 0.6318, 0.1622, 0.9777], ["O", 0.8593, 0.3794, 0.4113], ["N", 0.5849, 0.6609, 0.9778], ["N", 0.5247, 0.2735, 0.8037], ["O", 0.1366, 0.6327, 0.8821], ["Sc", 0.9811, 0.5437, 0.8744], ["O", 0.4958, 0.0411, 0.4498], ["O", 0.5594, 0.4995, 0.4455], ["Ta", 0.4255, 0.0161, 0.6142], ["N", 0.7339, 0.3199, 0.8641], ["Ta", 0.6257, 0.8043, 0.633], ["Ta", 0.1717, 0.9512, 0.6658], ["Sc", 0.1324, 0.7869, 0.9147], ["O", 0.7411, 0.1918, 0.4442], ["O", 0.5799, 0.7722, 0.6838], ["Sc", 0.568, 0.0483, 0.8508], ["N", 0.2005, 0.2669, 0.454], ["O", 0.1069, 0.3212, 0.7417], ["O", 0.1355, 0.3026, 0.5851], ["N", 0.418, 0.9976, 0.8202], ["Ta", 0.0733, 0.2793, 0.685], ["Sc", 0.7925, 0.6363, 0.5581], ["O", 0.3398, 0.6493, 0.8276], ["O", 0.0127, 0.7347, 0.955], ["Sc", 0.7906, 0.0059, 0.572]]}, "structure_after_r2scan": {"lattice_angstrom": [[10.99, 0.0, 0.0], [0.0, 10.99, 0.0], [0.0, 0.0, 33.947]], "sites_fractional": [["Si", 0.979, 0.9815, 0.4059], ["Si", 0.2659, 0.2774, 0.4076], ["Si", 0.9729, 0.4738, 0.4042], ["Si", 0.2791, 0.7515, 0.406], ["Si", 0.4617, 0.9779, 0.4075], ["Si", 0.7744, 0.261, 0.4033], ["Si", 0.4856, 0.4755, 0.4029], ["Si", 0.7729, 0.7817, 0.4038], ["Ge", 0.122, 0.3734, 0.3644], ["Si", 0.3682, 0.1261, 0.3677], ["Ge", 0.1241, 0.8629, 0.3695], ["Si", 0.3888, 0.6265, 0.3635], ["Ge", 0.6204, 0.3583, 0.3645], ["Si", 0.8853, 0.1267, 0.3639], ["Ge", 0.6184, 0.8816, 0.3673], ["Si", 0.8766, 0.6295, 0.3666], ["Si", 0.0026, 0.2485, 0.3223], ["Ge", 0.2442, 0.999, 0.3256], ["Si", 0.0002, 0.748, 0.3243], ["Ge", 0.2528, 0.504, 0.3239], ["Si", 0.4931, 0.2412, 0.3234], ["Ge", 0.7503, 0.0038, 0.3243], ["Si", 0.5054, 0.7525, 0.3231], ["Ge", 0.7472, 0.5002, 0.3252], ["Si", 0.1236, 0.1264, 0.2833], ["Si", 0.3764, 0.3736, 0.2833], ["Si", 0.1236, 0.6264, 0.2833], ["Si", 0.3764, 0.8736, 0.2833], ["Si", 0.6236, 0.1264, 0.2833], ["Si", 0.8764, 0.3736, 0.2833], ["Si", 0.6236, 0.6264, 0.2833], ["Si", 0.8764, 0.8736, 0.2833], ["Si", 0.9986, 0.0014, 0.2437], ["Si", 0.2514, 0.2486, 0.2437], ["Si", 0.9986, 0.5014, 0.2437], ["Si", 0.2514, 0.7486, 0.2437], ["Si", 0.4986, 0.0014, 0.2437], ["Si", 0.7514, 0.2486, 0.2437], ["Si", 0.4986, 0.5014, 0.2437], ["Si", 0.7514, 0.7486, 0.2437], ["Ge", 0.1236, 0.3736, 0.2032], ["Si", 0.3764, 0.1264, 0.2032], ["Ge", 0.1236, 0.8736, 0.2032], ["Si", 0.3764, 0.6264, 0.2032], ["Ge", 0.6236, 0.3736, 0.2032], ["Si", 0.8764, 0.1264, 0.2032], ["Ge", 0.6236, 0.8736, 0.2032], ["Si", 0.8764, 0.6264, 0.2032], ["Si", 0.9986, 0.2486, 0.1619], ["Ge", 0.2514, 0.0014, 0.1619], ["Si", 0.9986, 0.7486, 0.1619], ["Ge", 0.2514, 0.5014, 0.1619], ["Si", 0.4986, 0.2486, 0.1619], ["Ge", 0.7514, 0.0014, 0.1619], ["Si", 0.4986, 0.7486, 0.1619], ["Ge", 0.7514, 0.5014, 0.1619], ["Si", 0.1236, 0.1264, 0.1214], ["Si", 0.3764, 0.3736, 0.1214], ["Si", 0.1236, 0.6264, 0.1214], ["Si", 0.3764, 0.8736, 0.1214], ["Si", 0.6236, 0.1264, 0.1214], ["Si", 0.8764, 0.3736, 0.1214], ["Si", 0.6236, 0.6264, 0.1214], ["Si", 0.8764, 0.8736, 0.1214], ["Si", 0.0005, 0.9968, 0.0798], ["Si", 0.2498, 0.2505, 0.0791], ["Si", 0.9974, 0.4992, 0.0799], ["Si", 0.2492, 0.7499, 0.0852], ["Si", 0.4942, 0.0075, 0.0823], ["Si", 0.7556, 0.2456, 0.0796], ["Si", 0.4959, 0.5001, 0.0824], ["Si", 0.7549, 0.7511, 0.0807], ["Ge", 0.1279, 0.3808, 0.0371], ["Si", 0.3724, 0.1237, 0.0379], ["Ge", 0.1235, 0.8569, 0.0409], ["Si", 0.3721, 0.6316, 0.0462], ["Ge", 0.6391, 0.3942, 0.0423], ["Si", 0.8837, 0.1244, 0.038], ["Ge", 0.6227, 0.8814, 0.0446], ["Si", 0.8736, 0.6238, 0.037], ["Si", 0.9928, 0.2621, 0.9978], ["Ge", 0.2877, 0.9396, 0.9994], ["Si", 0.0428, 0.6966, 0.9997], ["Ge", 0.2263, 0.5556, 0.0003], ["Si", 0.4828, 0.2087, 0.9829], ["Ge", 0.7174, 0.0311, 0.9996], ["Si", 0.4935, 0.7573, 0.0074], ["Ge", 0.7018, 0.5483, 0.9915], ["O", 0.6421, 0.3866, 0.6041], ["Sc", 0.9642, 0.4519, 0.5068], ["Sc", 0.5374, 0.0379, 0.5035], ["N", 0.2549, 0.0125, 0.6081], ["N", 0.1547, 0.1025, 0.5304], ["Sc", 0.3575, 0.2801, 0.9127], ["Sc", 0.3089, 0.3368, 0.7382], ["Sc", 0.3078, 0.9826, 0.7704], ["O", 0.4847, 0.2072, 0.8746], ["O", 0.7373, 0.3948, 0.4947], ["N", 0.979, 0.3785, 0.648], ["O", 0.4264, 0.5365, 0.6308], ["N", 0.7552, 0.0401, 0.8497], ["Ta", 0.0917, 0.1641, 0.482], ["O", 0.4047, 0.1327, 0.95], ["Sc", 0.3599, 0.1959, 0.8204], ["O", 0.5586, 0.7573, 0.8169], ["Sc", 0.4157, 0.8131, 0.8495], ["Sc", 0.9144, 0.0619, 0.6571], ["O", 0.3133, 0.1712, 0.7639], ["O", 0.1554, 0.9939, 0.8031], ["N", 0.4763, 0.3088, 0.6997], ["Sc", 0.4686, 0.6837, 0.5091], ["O", 0.8274, 0.5956, 0.8472], ["Sc", 0.5379, 0.408, 0.5], ["Sc", 0.7276, 0.8433, 0.4962], ["O", 0.0799, 0.2096, 0.9636], ["O", 0.4216, 0.4813, 0.7558], ["O", 0.2389, 0.3447, 0.677], ["Sc", 0.0737, 0.2533, 0.9072], ["O", 0.9561, 0.2597, 0.4979], ["N", 0.9161, 0.4674, 0.5704], ["Sc", 0.4846, 0.5388, 0.9369], ["O", 0.6895, 0.479, 0.9436], ["O", 0.0086, 0.4565, 0.8233], ["Sc", 0.6655, 0.6753, 0.8556], ["O", 0.2509, 0.878, 0.8766], ["O", 0.387, 0.8038, 0.7519], ["O", 0.2461, 0.6661, 0.4434], ["O", 0.7581, 0.1855, 0.6496], ["O", 0.7372, 0.8041, 0.8936], ["Sc", 0.4016, 0.3561, 0.6507], ["Sc", 0.5504, 0.5348, 0.587], ["Sc", 0.8017, 0.3132, 0.6113], ["O", 0.249, 0.3543, 0.8175], ["O", 0.0161, 0.925, 0.8871], ["O", 0.0127, 0.9132, 0.6702], ["O", 0.467, 0.3446, 0.9635], ["O", 0.5229, 0.68, 0.8969], ["O", 0.468, 0.1961, 0.6232], ["O", 0.0327, 0.1673, 0.8503], ["Sc", 0.4475, 0.6463, 0.7823], ["O", 0.7182, 0.732, 0.446], ["O", 0.0326, 0.4969, 0.4476], ["O", 0.2058, 0.9321, 0.9525], ["N", 0.4832, 0.8376, 0.6064], ["O", 0.5027, 0.9287, 0.8927], ["O", 0.4536, 0.3898, 0.5569], ["O", 0.2688, 0.9872, 0.7079], ["Sc", 0.8315, 0.9591, 0.901], ["O", 0.7504, 0.1933, 0.5662], ["Sc", 0.5623, 0.2399, 0.5725], ["O", 0.7267, 0.0214, 0.5099], ["N", 0.0987, 0.1348, 0.6497], ["Sc", 0.4129, 0.8461, 0.6966], ["O", 0.612, 0.5105, 0.8224], ["O", 0.7446, 0.9359, 0.6241], ["O", 0.8789, 0.1653, 0.908], ["N", 0.6221, 0.5905, 0.5244], ["Sc", 0.2199, 0.4925, 0.4611], ["O", 0.6855, 0.6564, 0.6068], ["O", 0.2073, 0.3743, 0.8992], ["N", 0.2696, 0.8014, 0.658], ["O", 0.7292, 0.9584, 0.9525], ["O", 0.144, 0.4715, 0.516], ["Ta", 0.8425, 0.1859, 0.8499], ["Sc", 0.5731, 0.3628, 0.7509], ["Sc", 0.0731, 0.3056, 0.8007], ["Ta", 0.1245, 0.1204, 0.5855], ["O", 0.0337, 0.04, 0.4474], ["O", 0.9415, 0.174, 0.7046], ["Sc", 0.8228, 0.2538, 0.7427], ["Ta", 0.5665, 0.3621, 0.8491], ["O", 0.5038, 0.0576, 0.5637], ["Ta", 0.1412, 0.0152, 0.8571], ["O", 0.4946, 0.0039, 0.6667], ["O", 0.8698, 0.6101, 0.5023], ["N", 0.4226, 0.8598, 0.977], ["N", 0.8827, 0.2585, 0.7982], ["Sc", 0.3242, 0.6807, 0.6164], ["O", 0.663, 0.189, 0.7325], ["O", 0.5679, 0.2272, 0.5102], ["O", 0.3159, 0.5608, 0.956], ["O", 0.8744, 0.3363, 0.9827], ["O", 0.3754, 0.5127, 0.4954], ["O", 0.9551, 0.4009, 0.9066], ["O", 0.3686, 0.865, 0.4195], ["Sc", 0.7619, 0.2171, 0.4997], ["O", 0.8004, 0.8202, 0.5489], ["O", 0.8688, 0.8878, 0.4205], ["O", 0.1832, 0.5595, 0.5987], ["Sc", 0.3441, 0.9921, 0.9184], ["Ta", 0.0557, 0.44, 0.6016], ["O", 0.3875, 0.6441, 0.5598], ["Sc", 0.5978, 0.8176, 0.9314], ["O", 0.4361, 0.439, 0.8836], ["Sc", 0.8044, 0.3361, 0.9285], ["O", 0.5488, 0.8489, 0.5034], ["O", 0.3606, 0.3976, 0.4181], ["Sc", 0.8115, 0.4445, 0.8109], ["N", 0.2435, 0.1276, 0.8847], ["Sc", 0.7271, 0.5585, 0.4699], ["Sc", 0.2945, 0.4855, 0.5489], ["O", 0.75, 0.4195, 0.7545], ["Sc", 0.2614, 0.5012, 0.8577], ["O", 0.9598, 0.0588, 0.5904], ["Sc", 0.5883, 0.1675, 0.6809], ["O", 0.6255, 0.1656, 0.9858], ["O", 0.8538, 0.3867, 0.4149], ["N", 0.5843, 0.6642, 0.9784], ["N", 0.526, 0.2769, 0.8035], ["O", 0.1352, 0.6345, 0.8821], ["Sc", 0.9797, 0.5462, 0.8732], ["O", 0.4994, 0.0429, 0.4478], ["O", 0.5606, 0.5042, 0.444], ["Ta", 0.4302, 0.0094, 0.6127], ["N", 0.7341, 0.3252, 0.8636], ["Ta", 0.6323, 0.8031, 0.6318], ["Ta", 0.1777, 0.9503, 0.6635], ["Sc", 0.1264, 0.7914, 0.9138], ["O", 0.7421, 0.1885, 0.4427], ["O", 0.5808, 0.7678, 0.6818], ["Sc", 0.564, 0.0507, 0.8509], ["N", 0.2033, 0.2622, 0.4535], ["O", 0.108, 0.3209, 0.7399], ["O", 0.1447, 0.2996, 0.5838], ["N", 0.4155, 0.0003, 0.8193], ["Ta", 0.0754, 0.2753, 0.6837], ["Sc", 0.7962, 0.6335, 0.5556], ["O", 0.3405, 0.6477, 0.828], ["O", 0.0102, 0.7352, 0.955], ["Sc", 0.7941, 0.0025, 0.5701]]}, "definitions": "The barrier for holes is the channel's valence edge less the insulator's, and that for electrons is the insulator's conduction edge less the channel's. By our own rule, the glass's valence edge passes over one filled level for every 20 anions, which in oxides usually puts it 0.2 to 0.7 eV under the highest, and with nitrogen can put it further. Its conduction edge passes over up to as many empty levels that are spread over fewer than ten atoms.", "run_times": ["r²SCAN and HSE06 on the channel's crystal in our DFT code (8 atoms): 120 s on 16 vCPUs (Intel Xeon).", "melt, quench and vibrations of the glass with PET-MAD, 6 runs (102 atoms): 1,749 to 1,848 s each on 4 vCPUs (AMD EPYC).", "r²SCAN relaxation of the glass in our DFT code, 6 runs (102 atoms): 150 to 607 s each on 16 vCPUs (AMD EPYC).", "levels of the glass in our DFT code, once with HSE06 and twice with dielectric-dependent PBE0, 6 runs (102 atoms): 208 to 422 s each on 16 vCPUs (AMD EPYC, Intel Xeon).", "melt and quench of the insulator on the channel with PET-MAD, 10 runs (230 atoms): 471 to 2,065 s each on 16 vCPUs (AMD EPYC, Intel Xeon).", "r²SCAN relaxation of the stack in our DFT code, 10 runs (230 atoms): 174 to 432 s each on 16 vCPUs (AMD EPYC, Intel Xeon)."]}